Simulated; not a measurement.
{"formula": "CsCoPdF6", "space_group": "Imma", "property": "relaxed structure and formation energy", "method": {"name": "r²SCAN+U (U = 2.3 eV on Co)", "program": "dft", "known_error": "On oxides and halides with a U in our tests, it missed measured formation enthalpies by 0.03 eV per atom and volumes by 1% on average. Its competing phases and elements may have used any of our builds. Put on one zero, their energies agreed within 0.13 meV per atom in nine of ten, but about one magnetic run in fifty ended in another state."}, "notes": ["A learned potential took the relaxation's first steps, and DFT finished it. No distortion of lower symmetry was looked for, except any that an order of spins or orbitals brings, so the crystal may be unstable against one.", "The hull is built from a list of measured and predicted phases of these elements, in the same method. Most of those were relaxed by a learned potential and then loosely by DFT, which in a few left the potential's cell as it was.", "The energies of the metals with a U, and of O₂, F₂ and Cl₂, each have a shift that is fitted to measured formation enthalpies.", "In our tests on fluorides of Cr and Co, the method favoured the metal's higher valence by about 0.2 eV per metal atom, which bears on the energy above the hull.", "A label such as F1 counts that element's sites, in the structure's order.", "The formation energy is relative to bcc Cs, Co's fitted energy, fcc Pd (ferromagnetic in r²SCAN, unlike the real metal; the moments lower that metal by about 10 meV per Pd atom) and F₂'s fitted energy.", "r²SCAN+U can choose the wrong magnetic order, or give one to a crystal that really has none."], "caution": "Some of these results are doubtful; see the notes after them.", "structure": {"cell": {"a": 7.303, "b": 7.87, "c": 10.303}, "sites": [["Cs", "4e", 0, 0.25, 0.6168], ["Co", "4c", 0.25, 0.25, 0.25], ["Pd", "4a", 0, 0, 0], ["F", "4e", 0, 0.25, 0.3193], ["F", "4e", 0, 0.25, 0.9177], ["F", "16j", 0.1977, 0.0577, 0.1227]], "relaxed_in": "r²SCAN+U (U = 2.3 eV on Co)", "before_relaxation": {"source": "a calculated one from the Alexandria database", "space_group": "Imma", "cell": {"a": 7.39, "b": 8.024, "c": 10.421}, "sites": [["Cs", "4e", 0, 0.25, 0.6161], ["Co", "4c", 0.25, 0.25, 0.25], ["Pd", "4a", 0, 0, 0], ["F", "4e", 0, 0.25, 0.3189], ["F", "4e", 0, 0.25, 0.9257], ["F", "16j", 0.1994, 0.0591, 0.1232]]}}, "values": {"formation_energy_eV_per_atom": -2.194, "energy_above_hull_meV_per_atom": 18, "band_gap_eV": 0.85, "gap_is_direct": false, "least_direct_gap_eV": 0.94, "density_g_per_cm3": 4.62, "volume_Å3_per_atom": 16.45, "magnetic_order": "antiferromagnetic", "kind_of_order_is_decided_in_this_method": true, "net_moment_μB_per_formula_unit": 0.0, "dimensions_of_bonding": 3, "is_polar": false, "nearest_neighbours_Å": {"Co–F": 1.96, "Pd–F": 1.97, "Cs–F": 3.06}, "neighbours": {"Cs": "12 F at 3.06 to 3.67 Å [6 more F at 3.89 to 3.99 Å]", "Co": "6 F (2 at 1.96 and 4 at 2.04 Å) [CoF₆ octahedron, angles 84 to 96°]", "Pd": "6 F (4 at 1.97 and 2 at 2.14 Å) [PdF₆ octahedron, angles 86 to 94°]", "F1": "2 Co at 1.96 Å (137° apart) and 1 Cs at 3.06 Å", "F2": "2 Pd at 2.14 Å (133° apart) and 3 Cs (1 at 3.10 and 2 at 3.67 Å)", "F3": "1 Pd at 1.97 Å, 1 Co at 2.04 Å (Pd–F–Co 136°) and 1 Cs at 3.28 Å"}, "shortest_distances_of_other_pairs_Å": {"Co–Co": 3.65, "Co–Pd": 3.72, "Pd–Pd": 3.94}, "lowest_mixture_of_other_formulas": [{"formula": "Cs2PdF6", "space_group": "Fm-3m", "share_of_atoms": 0.5, "formation_energy_eV_per_atom": -2.372, "structure_is_from": "the Materials Project"}, {"formula": "CoF2", "space_group": "P4_2/mnm", "share_of_atoms": 0.333, "formation_energy_eV_per_atom": -2.363, "structure_is_from": "the Materials Project"}, {"formula": "PdF2", "space_group": "Pa-3", "share_of_atoms": 0.167, "formation_energy_eV_per_atom": -1.426, "structure_is_from": "the Materials Project"}], "energy_above_that_mixture_meV_per_atom": 18}, "notes_on_the_results": {"notes": ["Through its 6 F, Co shares corners with 2 Co (Co–F–Co 137°) and 4 Pd. Through its 6 F, Pd shares corners with 4 Co and 2 Pd (Pd–F–Pd 133°). That count leaves out Cs.", "The PdF₂ in the mixture lies 2 meV per atom below its usual form, which is in space group P4_2/mnm (COD 2310524).", "Another structure of this formula, one from Alexandria in space group Imma too, with much the same sites but 4% smaller in volume, lies 37 meV per atom above the crystal.", "Occupations of the d shells' natural orbitals, out of 1 for each spin, with U = 2.3 eV on Co: Co, majority 1.00 × 3, 0.98 × 2 and minority 0.99, 0.97, 0.11, 0.08, 0.04.", "The electrons with a U may settle in several states, and this is the lowest that a search found in this cell.", "The band gap is indirect, from the zone-boundary point k = (0, 0.5, 0.5) to the zone-boundary point k = (0, 0, 1). The least direct gap lies at the zone-boundary point k = (0.5, 0.5, 0). Here k is in the reciprocal axes of the conventional cell.", "The crystal has moments on Pd, which has no U, and in our tests on such compounds the gap in r²SCAN+U was typically a third of HSE06's."]}, "run_times": {"relaxation_and_ground_state": ["The learned potential PET-OMat, first guess at the structure, which DFT may not use (18 atoms): 10 s on 4 vCPUs (AMD EPYC).", "r²SCAN+U single point, 9 runs (18 atoms): from 8 s (4×4×4 k-mesh, light settings) to 37 s (45 k-points, spin-polarised) on 4 vCPUs, summing to 2.9 min.", "r²SCAN+U single point, 15 runs (spin-polarised): from 12 s (18 atoms, 192 k-points) to 76 s (36 atoms, 72 k-points) on 16 vCPUs, summing to 6.7 min.", "r²SCAN+U search for the lowest filling of the orbitals, 2 runs (18 atoms, 2×2×2 k-mesh, spin-polarised, light settings): 36 s to 3.5 min each on 4 vCPUs (Intel Xeon).", "r²SCAN+U relaxation, 5 runs (spin-polarised): from 20 s (18 atoms, 5×5×5 k-mesh, 4 steps) to 47 s (18 atoms, 4×4×4 k-mesh, 8 steps) on 16 vCPUs, summing to 2.9 min.", "r²SCAN+U single point with band energies, 3 runs (18 atoms, 144 k-points, spin-polarised): from 32 s (bands at 82 k-points) to 64 s (bands at 247 k-points) on 16 vCPUs, summing to 2.5 min.", "Together these used 3.7 vCPU-hours."]}}